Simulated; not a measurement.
{"formula": "Sr3Ca2Au2", "space_group": "C2/m", "property": "relaxed structure and formation energy", "method": {"name": "r²SCAN", "program": "dft", "known_error": "On alloys and other crystals with few anions or none in our tests, it missed measured formation enthalpies by 0.05 eV per atom and volumes by 1.5% on average. Its competing phases and elements may have used any of our builds. Put on one zero, their energies agreed within 0.13 meV per atom in nine of ten, but about one magnetic run in fifty ended in another state."}, "notes": ["A learned potential took the relaxation's first steps, and DFT finished it. No distortion of lower symmetry was looked for, except any that an order of spins or orbitals brings, so the crystal may be unstable against one.", "In our tests the cohesive energies of 22 transition metals missed by 0.4 eV per atom on average, and a compound carries its elements' errors in proportion.", "The states at the Fermi level are averaged over about 0.1 eV.", "A label such as Sr1 counts that element's sites, in the structure's order.", "The formation energy is relative to fcc Sr (ferromagnetic in r²SCAN, unlike the real metal; the moments lower that metal by about 8 meV per Sr atom), fcc Ca and fcc Au."], "values": {"formation_energy_eV_per_atom": -0.513, "cohesive_energy_eV_per_atom": 2.86, "band_gap_eV": 0.0, "states_at_fermi_level_per_eV_per_atom": 0.73, "unenhanced_sommerfeld_coefficient_mJ_per_K2_per_mol_of_atoms": 1.72, "density_g_per_cm3": 4.84, "volume_Å3_per_atom": 36.12, "magnetic_order": "ferrimagnetic", "kind_of_order_is_decided_in_this_method": false, "net_moment_μB_per_formula_unit": 0.34, "dimensions_of_bonding": 3, "is_polar": false, "nearest_neighbours_Å": {"Ca–Au": 3.0, "Sr–Au": 3.28}, "neighbours": {"Sr1": "4 Au at 3.29 Å, 2 Sr at 3.74 Å and 4 Ca at 4.02 Å", "Sr2": "3 Au (2 at 3.28 and 1 at 3.41 Å), 6 Sr at 3.74 to 4.21 Å and 2 Ca at 4.04 Å", "Ca": "3 Au (2 at 3.00 and 1 at 3.56 Å, the nearest two 89° apart), 2 Ca at 3.76 Å and 4 Sr (2 at 4.02 and 2 at 4.04 Å)", "Au": "3 Ca (2 at 3.00 and 1 at 3.56 Å) and 5 Sr (2 at 3.28, 2 at 3.29 and 1 at 3.41 Å)"}, "energy_above_hull_meV_per_atom": null}, "structure": {"cell": {"a": 13.934, "b": 4.206, "c": 9.347, "beta": 112.6}, "sites": [["Sr", "2a", 0, 0, 0], ["Sr", "4i", 0.1222, 0, 0.433], ["Ca", "4i", 0.324, 0, 0.174], ["Au", "4i", 0.319, 0, 0.7907]], "relaxed_in": "r²SCAN", "before_relaxation": {"source": "a calculated one from the Alexandria database", "space_group": "C2/m", "cell": {"a": 13.996, "b": 4.213, "c": 9.344, "beta": 112.39}, "sites": [["Sr", "2a", 0, 0, 0], ["Sr", "4i", 0.1225, 0, 0.4352], ["Ca", "4i", 0.3264, 0, 0.1732], ["Au", "4i", 0.319, 0, 0.792]]}}, "notes_on_the_results": {"notes": ["The energy above the hull has no value, since the competing phases weren't searched for spins that no one atom holds, which could lower them too. Nor were the elements, so the formation energy may be too low. The crystal's state without spin lies at least 28 meV per atom above the hull, by our list of measured and predicted phases in the same method, and perhaps much more.", "The magnetic order is undecided, since the lowest states are too close to rank with confidence. The spin density's absolute value adds up to 1.51 μB per formula unit, and the moments within atomic spheres, without their signs, to 0.08. Before it's relaxed, this state lies 4.4 meV per atom below the one without spin. Another pattern of the spins is too close in energy to rank, so the pattern is in doubt, and with it the bands near the Fermi level. DFT often gives a metal weak moments that the real one lacks, so this one's may not be real.", "Its bands and formation energy have no values with spin–orbit coupling, since the run with it ended with other moments than the run without, which may or may not be the coupling's doing. Those runs have no gap, with the coupling or without it."]}, "run_times": {"relaxation_and_ground_state": ["The learned potential PET-MAD, first guess at the structure, which DFT may not use (7 atoms): 14 s on 4 vCPUs (AMD EPYC).", "r²SCAN single point, 3 runs (7 atoms): from 9 s (120 k-points, light settings) to 38 s (120 k-points, spin-polarised, light settings) on 4 vCPUs (AMD EPYC), summing to 66 s.", "r²SCAN relaxation, 2 runs (7 atoms): 26 s (441 k-points, 6 steps) and 54 s (180 k-points, spin-polarised, 7 steps) on 16 vCPUs (AMD EPYC).", "r²SCAN single point, 27 runs: from 12 s (7 atoms, 80 k-points, light settings) to 17 min (14 atoms, 216 k-points, spin-polarised) on 4 vCPUs (Intel Xeon), summing to 70 min.", "r²SCAN single point (14 atoms, 480 k-points, spin-polarised): 4.3 min on 16 vCPUs (Intel Xeon).", "r²SCAN single point (7 atoms, 972 k-points, spin-polarised): 63 min on 4 vCPUs (Intel Xeon).", "r²SCAN single point (7 atoms, 972 k-points, spin-polarised): 22 min on 16 vCPUs (Intel Xeon).", "r²SCAN relaxation (7 atoms, 432 k-points, spin-polarised, 6 steps): 3.4 min on 16 vCPUs (Intel Xeon).", "r²SCAN single point with band energies (7 atoms, 432 k-points, bands at 268 k-points, spin-polarised): 9.1 min on 4 vCPUs (Intel Xeon).", "r²SCAN single point with density of states (7 atoms, 81 k-points, 648-point k-mesh for the density of states, spin-polarised): 2.9 min on 4 vCPUs (Intel Xeon).", "r²SCAN+SOC single point with density of states (7 atoms, 81 k-points, 648-point k-mesh for the density of states): 30 min on 4 vCPUs (Intel Xeon).", "Together these used 20 vCPU-hours."]}}